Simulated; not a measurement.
{"formula": "Y2IrGe", "space_group": "P2_1/m", "property": "optical response and colour of a metal", "method": {"name": "r²SCAN", "program": "dft", "known_error": "In our tests on 21 metals, its reflectance near 633 nm missed the measured one by 4 percentage points in the median, but by 19 to 28 in copper, TiN and AuAl₂, and in an earlier test by 38 in VN."}, "notes": ["The spectrum is that of independent particles, without local fields or spin–orbit coupling. The free electrons' damping isn't calculated, but taken as 0.1 eV. The transitions between bands are smeared by 0.1 eV, and their lifetimes, which would smooth peaks and dips, are left out.", "A reflectance is a flat surface's at normal incidence, and the colour is that of its mirror reflection in daylight. They and ε are means over polarisations. The film is free-standing and has that mean ε, and the sunlight is AM1.5G. The sphere is far smaller than the wavelength, and a value for a range is a mean over photon energy. The dip is the lowest clear local minimum from 390 to 750 nm, and its place is only rough.", "The lowest plasmon is taken as the first energy at which ε₁ rises through zero with an ε₂ under 2, or under 5 if that zero is sharp. The strongest peak of energy loss can lie far higher. Over 8 eV ε₁ often grazes zero, so the plasmon can be many eV wide, and another zero could have counted. Its energy hasn't been tested against measurement."], "structure": {"cell": {"a": 5.811, "b": 4.1, "c": 8.07, "beta": 111.1}, "sites": [["Y", "2e", 0.1853, 0.25, 0.4108], ["Y", "2e", 0.7291, 0.25, 0.9445], ["Ir", "2e", 0.14, 0.25, 0.7859], ["Ge", "2e", 0.6275, 0.25, 0.2928]], "relaxed_in": "r²SCAN", "starting_structure": "a calculated one from the Alexandria database"}, "values": {"unscreened_plasma_energy_of_free_electrons_eV": 2.88, "least_unscreened_plasma_energy_over_polarisations_eV": 2.17, "polarisation_of_plasmon_and_onset": "in the direction in which the crystal conducts best", "lowest_plasmon_eV": 14.95, "interband_onset_eV": null, "reflectance_percent": {"450 nm": 43, "550 nm": 47, "633 nm": 51, "650 nm": 51}, "permittivity_at_633_nm": {"ε1": -0.79, "ε2": 15}, "dip_in_reflectance": {"wavelength_nm": 410, "reflectance_percent": 40}, "interband_ε2": {"0.5 eV": 54, "0.75 eV": 35, "1 eV": 36, "1.25 eV": 32, "1.5 eV": 23, "2 eV": 15, "3 eV": 10, "5 eV": 7.9}, "plasmonic_quality_−ε1/ε2_at_633_nm": 0.05, "colour_CIELAB": {"L*": 74, "a*": 1, "b*": 5, "C*": 5}, "sunlight_absorbed_by_an_opaque_piece_percent": 45, "daylight_through_a_10_nm_film_percent": 31, "width_of_hyperbolic_range_eV": 0.0, "absorption_of_a_small_sphere_in_water_um2_per_um3": {"400 to 700 nm": 19, "700 to 1350 nm": 5.8}, "mean_interband_ε2_from_800_to_2500_nm": 34}, "ground_state": {"method": "r²SCAN", "program": "dft", "energy_above_hull_meV_per_atom": 22, "magnetic_order": "none"}, "notes_on_the_results": {"notes": ["The free electrons' plasma energy is 2.88 eV (3.4 along b, 2.9 at 41° from c and 2.2 at 19° from a). The plasmon is given for light polarised in the direction in which the crystal conducts best. That polarisation's ε₁ first rises through zero at 0.71 eV, but with an ε₂ of 37 that is too damped to count as a plasmon. The lowest zero that is sharp, or has little loss, is the plasmon at 14.95 eV.", "Up to 8 eV, the mean ε₂ of the transitions between bands has a local peak of 9.0 at 5.4 eV. For light polarised in the direction in which the crystal conducts best, the ε₂ of the transitions between bands is already over 1 at 0.3 eV, the lowest energy that is looked at, so no onset is given. A clear window, in which it stays under 1 just above the plasmon, is looked for only where the plasmon lies under 5 eV.", "At 633 nm, by axis, ε is −3.6 + 12i at 45° from c, −0.62 + 20i along b and 1.8 + 14i at 24° from a. Depending on the polarisation, the reflectance runs from 46 to 55%, a contrast of 9 points.", "The absorption of a small sphere of it in water has no strong, clear peak between 0.5 and 5 eV, but rises to 46 μm² per μm³ by 5 eV. The sphere's plasmon needs ε₁ near −3.5 and a small ε₂.", "From 1.72 eV to 4.74 eV, ε₁ is negative for one polarisation and positive for another, and that is the widest of several such stretches. But to count as hyperbolic it has to be larger in size than ε₂ in both, and no such range is 0.05 eV wide. Within that stretch it comes nearest at 2.53 eV, where ε is −3.8 + 15i along b and 2.5 + 9.7i at 6° from a."]}, "run_times": {"this_property": ["r²SCAN single point with independent-particle optics (8 atoms, 324 k-points, 81 empty bands): 19 min on 4 vCPUs (AMD EPYC)."]}}